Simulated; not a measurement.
{"formula": "KSrLaCl6", "space_group": "P-31c", "property": "effective masses", "method": {"name": "r²SCAN+rVV10 without spin–orbit coupling or phonons, as the bare bands' conductivity masses, averaged over each edge's carriers at 300 K", "program": "The DFT code and BoltzTraP2 26.3.1"}, "notes": ["A carrier's mass is the harmonic mean over directions.", "The distance to the next band is the least at one k-point, among the states within 0.1 eV of the edge.", "A density-of-states mass gives the effective density of states at 300 K, and can lie under the conductivity mass where a band isn't parabolic.", "Values are capped at 50 mₑ. A heavier mass is only rough, and the interpolation's noise can make it far too light.", "The remaining notes are on the crystal's structure and ground state.", "The gap of a halide in r²SCAN+rVV10 is typically 25 to 35% too narrow, by our tests."], "caution": "Some of these results are doubtful; see the notes after them.", "structure": {"cell": {"a": 7.485, "c": 12.389}, "sites": [["K", "2b", 0, 0, 0], ["Sr", "2c", "1/3", "2/3", 0.25], ["La", "2d", "2/3", "1/3", 0.25], ["Cl", "12i", 0.0091, 0.3635, 0.628]], "relaxed_in": "r²SCAN+rVV10", "starting_structure": "a calculated one from the Alexandria database"}, "values": {"electron_mass_mₑ": "over 50", "electron_masses_by_direction_mₑ": {"in the ab plane": "over 50", "along c": "over 50"}, "electron_density_of_states_mass_mₑ": 41, "effective_density_of_conduction_states_at_300_K_per_cm3": 6.6e+21, "conduction_bottom_at": "L", "distance_to_the_next_conduction_band_eV": 0.0, "hole_mass_mₑ": 5.3, "hole_masses_by_direction_mₑ": {"in the ab plane": 14, "along c": 2.4}, "hole_density_of_states_mass_mₑ": 10, "effective_density_of_valence_states_at_300_K_per_cm3": 8.1e+20, "valence_top_at": "Γ", "distance_to_the_next_valence_band_eV": 0.0}, "ground_state": {"method": "r²SCAN+rVV10", "program": "dft", "energy_above_hull_meV_per_atom": 101, "magnetic_order": "none"}, "notes_on_the_results": {"notes": ["Electrons, whose edge lies at L: 750 mₑ in the ab plane and 2800 along c, with a harmonic mean of 990. Their density-of-states mass, with all bands and valleys, is 41.1 mₑ. Two bands meet at the edge, to within 5 meV.", "HSE06 puts the conduction bottom at M, so the electrons' masses may differ from these."], "on_the_method": {"known_error": "We have no test on bands as narrow as its electrons' and holes', whose masses depend strongly on the functional, and whose real carriers often hop as small polarons."}}, "run_times": {"this_property": ["r²SCAN+rVV10 single point with band energies, 5 runs (18 atoms, 18 k-points): from 10 s (bands at 24 k-points) to 76 s (bands at 320 k-points) on 16 vCPUs (Intel Xeon), summing to 3.0 min.", "r²SCAN+rVV10 single point with band energies (18 atoms, 18 k-points, bands at 1 k-point): 19 s on 4 vCPUs (Intel Xeon).", "BoltzTraP2, band interpolation and Boltzmann transport (18 atoms, 26 bands, 302 irreducible k-points): 7 s on 4 vCPUs (AMD EPYC).", "Together these used 49 vCPU-minutes."]}}